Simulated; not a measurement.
{"material": "amorphous Ge₀.₈B₀.₂O₁.₉ on GaN", "family": "amorphous insulators on GaN and silicon carbide", "design": {"channel": "GaN", "host": "Ge", "guest": "B", "share": 0.2, "nitrogen": 0}, "what": "one cell of amorphous Ge₀.₈B₀.₂O₁.₉", "formula": "B8Ge32O76", "method": "Quenched from the melt with the learned potential PET-MAD, which also gave the vibrations, and relaxed with its cell in r²SCAN (our DFT code). The gap with vibrations is from one snapshot, so its difference from the gap at rest is noisy. A gap is at Γ. It passes over one filled level for every 20 anions, and up to as many empty ones that are spread over fewer than ten atoms. The optical permittivity is from r²SCAN in VASP.", "check_against_measurements": {"summary": "Barriers for holes were compared with 18 photoemission values from three groups, mostly of simple oxides on GaN. A change of insulator within one group's values was 0.63 eV off, against 1.03 eV for predicting no change, but among the metal oxides alone it was hardly better than predicting no change. Barriers for electrons failed the same check (1.6 eV off, no better than no change), and oxynitrides, the interface's own dipole and the other properties are unchecked.", "properties": {"barrier for holes": {"bar": "missed, with an error in a change of 0.63 eV, where 0.5 was allowed and predicting no change gives 1.03", "least_change_taken_as_resolved": "0.65 eV"}}, "failed": {"barrier for electrons": "an error in a change of 1.63 eV, against a bar of 0.50 and 1.60 for predicting no change"}}, "known_limit": "Against 12 measured cases on GaN and SiC, ten of this method's conduction edges were within about 0.8 eV, as often high as low. MgO's was about 3 eV too low, and that of an oxide of Al and Ti 1.5 eV too high. So a change in the barrier for electrons between insulators was no better than predicting none.", "caveats": ["By our own rule, a cell is partly crystallised if its cations' strongest Bragg peak is over half a perfect crystal's. Glassy ones have 0.15 to 0.4 of it, and some lie between.", "The hybrid's gaps of these glasses can miss those of real films by about 2 eV either way. Silica's is 9.9 eV against a measured 8.9 (Afanas'ev and Stesmans, 2000), and MgO's barriers on GaN are 2.3 eV for holes and 0.1 for electrons, against a measured 1.2 and 2.8 (Supardan and colleagues, 2019)."], "quench_ps": 13.8, "partly_crystallised": false, "density_g_cm3": 3.212, "optical_permittivity_zz": 2.427, "gap_ev": {"r2scan": 3.976, "hse06": 5.225, "dielectric_dependent_pbe0": 7.768, "dielectric_dependent_pbe0_with_vibrations": 7.369}, "cations": {"B": {"anions_around": 3.0, "median_bond_angstrom": 1.369}, "Ge": {"anions_around": 4.0, "median_bond_angstrom": 1.752}}, "largest_force_left_ev_angstrom": 0.049, "structure_from_learned_potential": {"lattice_angstrom": [[12.347, 0.0, 0.0], [0.0, 12.347, 0.0], [0.0, 0.0, 12.347]], "sites_fractional": [["O", 0.1708, 0.2506, 0.2451], ["O", 0.1074, 0.2391, 0.6283], ["O", 0.4108, 0.8386, 0.7671], ["O", 0.6685, 0.0883, 0.5265], ["Ge", 0.2258, 0.9657, 0.5837], ["O", 0.689, 0.4973, 0.0708], ["O", 0.3137, 0.0322, 0.6711], ["Ge", 0.7302, 0.7913, 0.4509], ["Ge", 0.7694, 0.89, 0.6706], ["Ge", 0.397, 0.1416, 0.7028], ["O", 0.4976, 0.9214, 0.5695], ["B", 0.3199, 0.855, 0.8284], ["Ge", 0.652, 0.5337, 0.417], ["O", 0.6564, 0.0891, 0.9469], ["Ge", 0.7734, 0.4783, 0.6414], ["O", 0.0285, 0.661, 0.3077], ["Ge", 0.9242, 0.8651, 0.8792], ["Ge", 0.3769, 0.573, 0.6041], ["Ge", 0.0464, 0.1357, 0.5517], ["Ge", 0.2002, 0.1511, 0.3409], ["O", 0.6521, 0.9002, 0.401], ["O", 0.2908, 0.6321, 0.1557], ["O", 0.2361, 0.3253, 0.0431], ["O", 0.9563, 0.8308, 0.1822], ["Ge", 0.1355, 0.5873, 0.5998], ["Ge", 0.7484, 0.2881, 0.7878], ["O", 0.1182, 0.3275, 0.8441], ["O", 0.4951, 0.6069, 0.2364], ["O", 0.689, 0.541, 0.7368], ["O", 0.4936, 0.0805, 0.3922], ["O", 0.3482, 0.568, 0.7452], ["B", 0.9359, 0.5441, 0.5095], ["O", 0.0458, 0.5408, 0.503], ["O", 0.4657, 0.7848, 0.1612], ["O", 0.8168, 0.1005, 0.3517], ["O", 0.0763, 0.875, 0.3745], ["Ge", 0.5723, 0.445, 0.0093], ["Ge", 0.3915, 0.5336, 0.1734], ["O", 0.2158, 0.8425, 0.7877], ["O", 0.3407, 0.4195, 0.2396], ["O", 0.4598, 0.6893, 0.5908], ["O", 0.1992, 0.6214, 0.8541], ["O", 0.4952, 0.3261, 0.4281], ["O", 0.2088, 0.0365, 0.2539], ["O", 0.2783, 0.8335, 0.5797], ["Ge", 0.9278, 0.5634, 0.2862], ["O", 0.8856, 0.5566, 0.6073], ["O", 0.6974, 0.453, 0.525], ["O", 0.1584, 0.9637, 0.9896], ["O", 0.8353, 0.6346, 0.2057], ["O", 0.8627, 0.7972, 0.4006], ["O", 0.7237, 0.1877, 0.1482], ["Ge", 0.7076, 0.5794, 0.1836], ["Ge", 0.7911, 0.0799, 0.2132], ["O", 0.5722, 0.5122, 0.8844], ["O", 0.4136, 0.4386, 0.5695], ["Ge", 0.414, 0.8202, 0.6251], ["O", 0.5121, 0.5167, 0.431], ["O", 0.2457, 0.8508, 0.1041], ["O", 0.9375, 0.4447, 0.211], ["O", 0.7869, 0.2753, 0.925], ["B", 0.4732, 0.4235, 0.4764], ["Ge", 0.439, 0.1984, 0.4535], ["O", 0.6666, 0.9475, 0.7513], ["B", 0.2416, 0.5572, 0.7728], ["O", 0.8328, 0.3623, 0.7019], ["O", 0.08, 0.1497, 0.4157], ["O", 0.7396, 0.9457, 0.1893], ["O", 0.1569, 0.1031, 0.807], ["O", 0.2913, 0.8115, 0.3115], ["O", 0.7167, 0.7832, 0.5926], ["O", 0.9664, 0.0001, 0.8742], ["O", 0.3139, 0.249, 0.7444], ["O", 0.0834, 0.702, 0.6678], ["Ge", 0.1729, 0.2333, 0.7536], ["Ge", 0.2262, 0.3605, 0.1811], ["Ge", 0.1269, 0.7323, 0.8004], ["Ge", 0.9764, 0.7934, 0.3161], ["O", 0.8613, 0.8312, 0.7587], ["O", 0.172, 0.499, 0.7063], ["B", 0.2464, 0.9011, 0.0062], ["Ge", 0.3261, 0.7671, 0.1812], ["O", 0.3048, 0.2127, 0.415], ["B", 0.0256, 0.4272, 0.1467], ["O", 0.6393, 0.7037, 0.1626], ["Ge", 0.6311, 0.073, 0.8068], ["O", 0.72, 0.1601, 0.7371], ["O", 0.9072, 0.0476, 0.1328], ["O", 0.0104, 0.3793, 0.0481], ["B", 0.6282, 0.4723, 0.7997], ["Ge", 0.6896, 0.2126, 0.012], ["O", 0.5792, 0.3031, 0.0158], ["Ge", 0.1088, 0.3009, 0.9828], ["O", 0.6266, 0.3619, 0.781], ["O", 0.0263, 0.7674, 0.8919], ["O", 0.4924, 0.1012, 0.7984], ["O", 0.4447, 0.4859, 0.0526], ["O", 0.1244, 0.4596, 0.1854], ["O", 0.8376, 0.8548, 0.9904], ["O", 0.2581, 0.6049, 0.531], ["Ge", 0.8601, 0.9108, 0.1179], ["O", 0.3306, 0.8847, 0.9346], ["O", 0.6887, 0.4856, 0.2897], ["O", 0.2532, 0.9988, 0.4476], ["Ge", 0.2055, 0.9204, 0.3365], ["Ge", 0.8067, 0.0773, 0.4931], ["B", 0.5328, 0.7013, 0.1869], ["O", 0.0622, 0.1692, 0.0038], ["O", 0.091, 0.0073, 0.6022], ["O", 0.8389, 0.9572, 0.5646], ["Ge", 0.5735, 0.994, 0.4736], ["O", 0.8764, 0.5337, 0.4165], ["O", 0.9061, 0.1606, 0.5517], ["O", 0.4697, 0.18, 0.5899], ["O", 0.6704, 0.6729, 0.4058], ["Ge", 0.0858, 0.0598, 0.9198]]}, "structure_after_r2scan": {"lattice_angstrom": [[12.595, 0.328, -0.249], [0.328, 11.952, 0.01], [-0.249, 0.01, 12.47]], "sites_fractional": [["O", 0.1609, 0.3047, 0.2658], ["O", 0.0879, 0.2444, 0.6367], ["O", 0.4078, 0.837, 0.7593], ["O", 0.6644, 0.0668, 0.5298], ["Ge", 0.2211, 0.971, 0.5666], ["O", 0.6742, 0.5426, 0.0827], ["O", 0.3058, 0.045, 0.6491], ["Ge", 0.7264, 0.78, 0.4561], ["Ge", 0.769, 0.8914, 0.6819], ["Ge", 0.3903, 0.148, 0.6914], ["O", 0.4893, 0.9244, 0.5713], ["B", 0.3218, 0.8592, 0.8206], ["Ge", 0.679, 0.5024, 0.4319], ["O", 0.6366, 0.0993, 0.9504], ["Ge", 0.8013, 0.4496, 0.6458], ["O", 0.0129, 0.6645, 0.3388], ["Ge", 0.9374, 0.8499, 0.8745], ["Ge", 0.3817, 0.5691, 0.5996], ["Ge", 0.0351, 0.1464, 0.5481], ["Ge", 0.1844, 0.1829, 0.3418], ["O", 0.6262, 0.8725, 0.3984], ["O", 0.295, 0.6664, 0.1174], ["O", 0.2122, 0.2916, 0.0453], ["O", 0.9471, 0.8158, 0.1866], ["Ge", 0.1461, 0.5723, 0.6015], ["Ge", 0.7526, 0.2768, 0.8004], ["O", 0.1097, 0.329, 0.8431], ["O", 0.4827, 0.5828, 0.2252], ["O", 0.7233, 0.5378, 0.7282], ["O", 0.4871, 0.0755, 0.3913], ["O", 0.3674, 0.5544, 0.7396], ["B", 0.9593, 0.504, 0.5086], ["O", 0.0662, 0.5142, 0.5037], ["O", 0.4407, 0.7791, 0.2585], ["O", 0.7934, 0.085, 0.358], ["O", 0.0403, 0.9064, 0.3725], ["Ge", 0.5811, 0.4785, 0.9986], ["Ge", 0.3837, 0.5489, 0.1312], ["O", 0.2185, 0.8324, 0.7932], ["O", 0.3355, 0.4291, 0.1866], ["O", 0.4602, 0.6853, 0.5854], ["O", 0.2236, 0.603, 0.852], ["O", 0.4957, 0.3216, 0.4124], ["O", 0.1693, 0.0706, 0.2491], ["O", 0.2761, 0.8342, 0.575], ["Ge", 0.9281, 0.56, 0.2961], ["O", 0.9151, 0.5115, 0.6068], ["O", 0.7278, 0.4083, 0.5316], ["O", 0.1733, 0.9596, 0.9987], ["O", 0.8204, 0.64, 0.2376], ["O", 0.8458, 0.8246, 0.4056], ["O", 0.7107, 0.1893, 0.1537], ["Ge", 0.697, 0.5833, 0.2136], ["Ge", 0.7808, 0.0756, 0.2186], ["O", 0.6123, 0.5422, 0.8779], ["O", 0.4149, 0.4358, 0.5487], ["Ge", 0.4113, 0.8203, 0.6202], ["O", 0.5419, 0.5106, 0.4449], ["O", 0.3284, 0.9022, 0.0997], ["O", 0.9436, 0.4609, 0.1957], ["O", 0.7871, 0.2617, 0.9378], ["B", 0.4843, 0.4203, 0.4676], ["Ge", 0.4335, 0.1996, 0.4484], ["O", 0.668, 0.9407, 0.7673], ["B", 0.2656, 0.5398, 0.7695], ["O", 0.8494, 0.3336, 0.7242], ["O", 0.0734, 0.1824, 0.4207], ["O", 0.7384, 0.9416, 0.1742], ["O", 0.1736, 0.0997, 0.8122], ["O", 0.2136, 0.821, 0.2698], ["O", 0.7098, 0.7982, 0.5941], ["O", 0.9905, 0.9786, 0.8491], ["O", 0.304, 0.256, 0.7374], ["O", 0.0901, 0.6869, 0.6728], ["Ge", 0.1687, 0.2343, 0.7538], ["Ge", 0.2129, 0.3747, 0.1606], ["Ge", 0.1406, 0.7164, 0.8031], ["Ge", 0.9568, 0.8018, 0.3262], ["O", 0.8597, 0.8127, 0.7646], ["O", 0.198, 0.4796, 0.7033], ["B", 0.2788, 0.9257, 0.002], ["Ge", 0.3184, 0.7915, 0.1864], ["O", 0.2986, 0.2165, 0.417], ["B", 0.0187, 0.4446, 0.1218], ["O", 0.6186, 0.7025, 0.2527], ["Ge", 0.6208, 0.0721, 0.8112], ["O", 0.7091, 0.1547, 0.7437], ["O", 0.903, 0.0492, 0.1515], ["O", 0.994, 0.3798, 0.0347], ["B", 0.6584, 0.4854, 0.7966], ["Ge", 0.6822, 0.2188, 0.0173], ["O", 0.588, 0.3328, 0.0169], ["Ge", 0.0879, 0.29, 0.9748], ["O", 0.6419, 0.3726, 0.7858], ["O", 0.0396, 0.7452, 0.8919], ["O", 0.484, 0.0989, 0.7889], ["O", 0.4471, 0.5203, 0.0123], ["O", 0.1181, 0.4861, 0.1383], ["O", 0.8568, 0.8641, 0.9846], ["O", 0.2589, 0.6067, 0.5346], ["Ge", 0.8636, 0.9118, 0.1155], ["O", 0.341, 0.9128, 0.9152], ["O", 0.6993, 0.4655, 0.2987], ["O", 0.2381, 0.9982, 0.4304], ["Ge", 0.1611, 0.9455, 0.3223], ["Ge", 0.8007, 0.0689, 0.4999], ["B", 0.5118, 0.6905, 0.2463], ["O", 0.0382, 0.1572, 0.9809], ["O", 0.0883, 0.0119, 0.59], ["O", 0.8479, 0.968, 0.5972], ["Ge", 0.5665, 0.981, 0.4726], ["O", 0.9015, 0.488, 0.4149], ["O", 0.8958, 0.1668, 0.5366], ["O", 0.4633, 0.1911, 0.586], ["O", 0.726, 0.6355, 0.4518], ["Ge", 0.0958, 0.0459, 0.9095]]}, "run_times": ["r²SCAN and HSE06 on the channel's crystal in our DFT code (4 atoms): 11 s on 16 vCPUs (Intel Xeon).", "melt, quench and vibrations of the glass with PET-MAD, 6 runs (116 atoms): 2,607 to 2,742 s each on 4 vCPUs (AMD EPYC).", "r²SCAN relaxation of the glass in our DFT code, 6 runs (116 atoms): 144 to 982 s each on 16 vCPUs (AMD EPYC, Intel Xeon).", "levels of the glass in our DFT code, once with HSE06 and twice with dielectric-dependent PBE0, 6 runs (116 atoms): 396 to 903 s each on 16 vCPUs (AMD EPYC, Intel Xeon).", "melt and quench of the insulator on the channel with PET-MAD, 10 runs (293 atoms): 1,197 to 1,933 s each on 16 vCPUs (AMD EPYC).", "r²SCAN relaxation of the stack in our DFT code, 10 runs (383 atoms): 331 to 1,830 s each on 16 vCPUs (AMD EPYC, Intel Xeon)."]}